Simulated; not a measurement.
{"formula": "Zr4AuC2Bi", "space_group": "P-6m2", "property": "orbital make-up of the electronic states", "method": {"name": "r²SCAN, with Löwdin's projections of the states", "program": "our DFT code", "known_error": "In our tests on 61 crystals, our DFT code and VASP agreed within 0.05 eV on a centre and 1 point on a share nine times in ten, but another choice of orbitals often changes a share by 10 to 60% of itself, and typically moves a centre by 0.1 eV, or by 0.3 for an early metal's d and 0.7 for a metal's p."}, "notes": ["Our DFT code projects the states on free atoms' orbitals, made orthogonal by Löwdin's method, and our own script averages over energy, so counts and shares are approximate.", "A shell's centre is the mean energy of the middle 80% of its filled states, over all its element's atoms, and its marks are the means around their 10% and 90% points. Its count includes its share of the bonds, so a formally empty shell has one too.", "Energies are from the Fermi level, and states are counted down to −12 eV, or −17 for Zr 4d, C 2p, Bi 6s and Bi 6p. A shell may have gaps between its marks, so its centre is a mean and needn't be a level. Weight in a distant band can pull a mark far out, and the centre too.", "Densities of states are of both spins, and are converged to about 5%, except beside narrow peaks and in dips. Those at the Fermi level are averaged over about 0.1 eV, so beside a steep edge they take in its tail.", "The rest of the states lies in shells that aren't named, such as most elements' outer s, or in no orbital, as between the atoms. Most metals' empty p shells aren't projected on, so their neighbours' counts and shares take in part of that weight.", "These states are calculated without spin–orbit coupling, which would split Au 5d and Bi 6p."], "structure": {"cell": {"a": 3.399, "c": 14.286}, "sites": [["Zr", "2g", 0, 0, 0.3294], ["Zr", "2h", "1/3", "2/3", 0.1544], ["Au", "1a", 0, 0, 0], ["C", "2i", "2/3", "1/3", 0.2432], ["Bi", "1d", "1/3", "2/3", 0.5]], "relaxed_in": "r²SCAN", "starting_structure": "a calculated one from the Open Quantum Materials Database"}, "values": {"filled_shells": {"Zr 4d": {"electrons_per_atom": 3.0, "centre_eV": -2.79, "lower_mark_eV": null, "upper_mark_eV": -0.4}, "Au 5d": {"electrons_per_atom": 9.6, "centre_eV": -4.83, "lower_mark_eV": -5.5, "upper_mark_eV": -3.5}, "C 2p": {"electrons_per_atom": 3.3, "centre_eV": -3.37, "lower_mark_eV": -4.7, "upper_mark_eV": -2.6}, "Bi 6s": {"electrons_per_atom": 1.7, "centre_eV": -11.83, "lower_mark_eV": -13.5, "upper_mark_eV": -7.8}, "Bi 6p": {"electrons_per_atom": 3.4, "centre_eV": -3.72, "lower_mark_eV": null, "upper_mark_eV": -1.3}}, "states_at_the_fermi_level_per_eV_per_atom": 0.63, "mean_states_per_eV_per_atom_in_ranges_from_the_fermi_level": {"−1.5 to 0 eV": 0.42, "−0.3 to 0 eV": 0.58, "0 to 0.3 eV": 0.59, "0 to 1.5 eV": 0.55}, "shares_at_the_fermi_level_percent": {"Zr 4d": 68, "C 2p": 6, "Bi 6p": 5, "Au 5d": 2, "the rest": 19}, "states_at_the_fermi_level_per_eV_per_atom_of_its_element": {"Zr 4d": 0.85, "Au 5d": 0.12, "C 2p": 0.15, "Bi 6s": 0.011, "Bi 6p": 0.26}}, "ground_state": {"method": "r²SCAN", "program": "our DFT code", "energy_above_hull_meV_per_atom": 50, "magnetic_order": "none"}, "notes_on_the_results": {"notes": ["Part of Zr 4d lies far down, among the s bands, which pull its lower mark down to −7.5 eV, so that isn't given as a value.", "Part of Bi 6p lies far down, among the s bands, which pull its lower mark down to −6.5 eV, so that isn't given as a value.", "Within 1.5 eV of the Fermi level the density of states, per eV and atom and averaged over about 0.1 eV, is highest (0.92) at the upper end of that range. Within 1.5 eV of the Fermi level it is lowest (0.29) at −1.35 eV."]}, "run_times": {"this_property": ["Our DFT code, r²SCAN single point with density of states (8 atoms, 432 k-points, 2,420-point k-mesh for the density of states): 98 s on 4 vCPUs (Intel Xeon)."]}}